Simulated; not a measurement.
{"formula": "Sc3CoPt", "space_group": "P-1", "property": "relaxed structure and formation energy", "method": {"name": "r²SCAN", "program": "dft", "known_error": "On magnetic metals in our tests, it missed measured formation enthalpies by 0.08 eV per atom and volumes by 2% on average. Its competing phases and elements may have used any of our builds. Put on one zero, their energies agreed within 0.13 meV per atom in nine of ten, but about one magnetic run in fifty ended in another state."}, "notes": ["A learned potential took the relaxation's first steps, and DFT finished it. No distortion of lower symmetry was looked for, except any that an order of spins or orbitals brings, so the crystal may be unstable against one.", "The values with spin–orbit coupling rest on a further run, with no atom moved and the spins started along c. All the others leave it out.", "The hull is built from a list of measured and predicted phases of these elements, in the same method. Most of those were relaxed by a learned potential and then loosely by DFT, which in a few left the potential's cell as it was.", "In our tests the cohesive energies of 22 transition metals missed by 0.4 eV per atom on average, and a compound carries its elements' errors in proportion.", "The states at the Fermi level are averaged over about 0.1 eV.", "A label such as Sc1 counts that element's sites, in the structure's order.", "The formation energy is relative to hcp Sc (ferromagnetic in r²SCAN, unlike the real metal; the moments lower that metal by about 40 meV per Sc atom), ferromagnetic fcc Co (lower in r²SCAN than its usual form) and fcc Pt.", "Our list of phases has no other structure of this formula, so none was compared.", "r²SCAN puts the magnetic metals Cr, Fe and Co too low in energy beside many of their compounds, so one that has been made can seem unstable, most of all where that element is among its competing phases. In our tests, the formation energies of CoSb, Co₂P, Zr₂Co, HfCo₂, FeGe, FeSi and Cr₃Si lay about 0.1 to 0.2 eV per atom above measured ones, but those of Pt's alloys with Cr or Fe (CrPt₃, FePt, FePt₃ and Fe₃Pt) lay about as far below.", "r²SCAN can give a metal moments that are too large, or that the real one lacks, and can choose the wrong order."], "structure": {"cell": {"a": 7.143, "b": 7.229, "c": 7.863, "alpha": 88.89, "beta": 64.97, "gamma": 87.66}, "sites": [["Sc", "2i", 0.0682, 0.2852, 0.3856], ["Sc", "2i", 0.2063, 0.3825, 0.7188], ["Sc", "2i", 0.2156, 0.021, 0.9727], ["Sc", "2i", 0.2757, 0.5544, 0.0384], ["Sc", "2i", 0.3183, 0.9017, 0.2928], ["Sc", "2i", 0.4138, 0.7714, 0.6336], ["Co", "2i", 0.0247, 0.6802, 0.9002], ["Co", "2i", 0.4478, 0.1961, 0.087], ["Pt", "2i", 0.1048, 0.0377, 0.6651], ["Pt", "2i", 0.3782, 0.5397, 0.3397]], "relaxed_in": "r²SCAN", "before_relaxation": {"source": "a calculated one from the Alexandria database", "space_group": "P2_1/c", "cell": {"a": 7.894, "b": 7.221, "c": 7.19, "beta": 115.57}, "sites": [["Sc", "4e", 0.0313, 0.0408, 0.2198], ["Sc", "4e", 0.2895, 0.1073, 0.6945], ["Sc", "4e", 0.3757, 0.7194, 0.9235], ["Co", "4e", 0.0936, 0.685, 0.0373], ["Pt", "4e", 0.3347, 0.0367, 0.111]]}}, "values": {"formation_energy_eV_per_atom": -0.632, "energy_above_hull_meV_per_atom": 115, "cohesive_energy_eV_per_atom": 5.13, "band_gap_eV": 0.0, "states_at_fermi_level_per_eV_per_atom": 0.64, "unenhanced_sommerfeld_coefficient_mJ_per_K2_per_mol_of_atoms": 1.5, "density_g_per_cm3": 7.03, "volume_Å3_per_atom": 18.38, "magnetic_order": "antiferromagnetic", "kind_of_order_is_decided_in_this_method": true, "net_moment_μB_per_formula_unit": 0.0, "formation_energy_with_spin_orbit_eV_per_atom": -0.627, "band_gap_with_spin_orbit_eV": 0.0, "states_at_fermi_level_with_spin_orbit_per_eV_per_atom": 0.64, "dimensions_of_bonding": 3, "is_polar": false, "nearest_neighbours_Å": {"Sc–Co": 2.58, "Sc–Pt": 2.68}, "neighbours": {"Sc1": "2 Co at 2.60 and 2.79 Å, 4 Pt at 2.80 to 3.22 Å and 9 Sc at 3.16 to 3.64 Å", "Sc2 and Sc5": "2 Co at 2.58 to 2.82 Å, 3 Pt at 2.68 to 2.93 Å and 7 Sc at 3.01 to 3.35 Å", "Sc3": "4 Co (3 at 2.58 to 2.69 and 1 at 3.04 Å), 2 Pt at 2.84 Å and 7 Sc at 2.95 to 3.53 Å", "Sc4": "4 Co (2 at 2.59, 1 at 2.67 and 1 at 2.91 Å), 2 Pt at 2.76 and 3.02 Å and 7 Sc at 3.05 to 3.44 Å", "Sc6": "3 Pt (1 at 2.70, 1 at 2.80 and 1 at 2.98 Å), 2 Co at 2.78 Å and 8 Sc at 3.02 to 3.64 Å [1 more Pt at 3.56 Å]", "Co1 and Co2": "8 Sc at 2.58 to 3.04 Å, 1 Co at 2.97 to 3.09 Å and 1 Pt at 3.08 to 3.10 Å", "Pt1": "8 Sc at 2.71 to 2.91 Å and 1 Co at 3.08 Å", "Pt2": "9 Sc at 2.68 to 3.22 Å and 1 Co at 3.10 Å"}, "shortest_distances_of_other_pairs_Å": {"Pt–Pt": 3.56}, "lowest_mixture_of_other_formulas": [{"formula": "Sc2Pt", "space_group": "Pnma", "share_of_atoms": 0.6, "formation_energy_eV_per_atom": -1.047, "structure_is_from": "the Materials Project"}, {"formula": "ScCo", "space_group": "Pm-3m", "share_of_atoms": 0.4, "formation_energy_eV_per_atom": -0.295, "structure_is_from": "the Materials Project"}], "energy_above_that_mixture_meV_per_atom": 115}, "notes_on_the_results": {"notes": ["The crystal's relaxation began in space group P2_1/c with 20 atoms in the primitive cell, and didn't keep that symmetry."]}, "run_times": {"relaxation_and_ground_state": ["The learned potential PET-OMat, first guess at the structure, which DFT may not use (20 atoms): 12 s on 4 vCPUs (Intel Xeon).", "r²SCAN single point, 21 runs: from 14 s (20 atoms, 96 k-points, light settings) to 5.5 min (20 atoms, 96 k-points, spin-polarised, light settings) on 16 vCPUs, summing to 36 min.", "r²SCAN relaxation, 2 runs (spin-polarised): 94 s (20 atoms, 120 k-points, 5 steps) and 4.9 min (40 atoms, 60 k-points, 7 steps) on 16 vCPUs (Intel Xeon).", "r²SCAN single point with band energies (40 atoms, 120 k-points, bands at 196 k-points, spin-polarised): 14 min on 16 vCPUs (Intel Xeon).", "r²SCAN single point with density of states (40 atoms, 36 k-points, 288-point k-mesh for the density of states, spin-polarised): 3.2 min on 16 vCPUs (Intel Xeon).", "r²SCAN+SOC single point with density of states (40 atoms, 36 k-points, 288-point k-mesh for the density of states): 16 min on 16 vCPUs (Intel Xeon).", "Together these used 20 vCPU-hours."]}}